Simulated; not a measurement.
{"series": "the dangling bonds of one stack, in a stack of GeO₂ on Ge(001) (model 2)", "what_changes": "its site", "about": "These values are gathered from the members' own records, and the series may have further members that aren't given here. A pair of members is compared in the methods that have both. The methods disagree on it if two put it in opposite orders, each by more than any stated margin, and it's otherwise too close to tell if one is within that margin. Signs are counted likewise. A percentage is null where the mean size is within the margin. Agreement between methods doesn't show that they're right.", "quantities": [{"quantity": "the level +1/0, in eV over the valence edge of Ge", "methods_and_checks": ["Plane-wave PAW DFT, with waves that fade out about a cutoff of 510 eV and end at 561, the one k-point (¼, ¼, ¼) and 0.01 eV of Gaussian smearing. The meta-GGA r²SCAN and the screened hybrid HSE06 each relaxed all the atoms, at a fixed lattice. Each cell is a periodic stack of 200 to 350 atoms or so, and a charge's images are corrected for in a model of layered dielectrics. Each charge has the lowest form that a search found near that site with the charge kept at the defect. Where a level lies outside the stack's gap, one of its charges is only metastable, and may lie several eV over a form that gives its carrier to the bands. A layer's band edges are calculated apart, in the same functional on a k-mesh, and lined up by the potential at its inner atoms. They are the bulk material's, and lack a thin layer's confinement, though a monolayer's are those of the lone sheet. A crystal's have r²SCAN's shift from spin–orbit coupling, which nothing else has, and a glass's lie in the tails of its bands. Against 10 measured levels of dangling bonds at Si and SiC under SiO₂, HSE06 was 0.58 eV off on average (28% of the gap). That failed our check, as it did no better between like cases than predicting no change. On Si its +1/0 levels were on average 0.31 eV too low (28%), and its 0/−1 levels 0.13 eV too high (12%). On SiC those of a C adatom over a second-layer C, which may not be the measured centre, were 2.01 eV too high (62%). Against 46 measured levels of main-group defects in bulk crystals, placed in the middle of such stacks' channels, HSE06 gave a value for 43, and was 0.13 eV off on average (7% of the gap). That missed our marks, but beat predicting no change between like cases. Against 24 measured levels of transition metals placed likewise, HSE06 was 0.18 eV off on average (13% of the gap). That passed our check. Against 9 measured levels in insulators, which are less surely assigned, HSE06 gave a value for 7, and was 0.54 eV off on average (8% of the insulator's calculated gap), mostly too low. That missed our marks, but beat predicting no change between like cases. Against 36 measured valence offsets at insulators, HSE06 was 0.73 eV off on average (36% of their size), mostly too low. That missed our marks, but beat predicting no change between like cases. HSE06's isotropic hyperfine couplings were a median of 22% from 9 measured ones. That missed our marks, but beat predicting no change between like cases."], "members": [{"member": "a dangling bond on Ge, backed by three Ge, 0.0 Å into the Ge from interface 2, Ge(001) under GeO₂ (at H103)", "HSE06": -0.37, "HISS": -0.3, "TASK": -0.67, "r²SCAN": -0.53}, {"member": "a dangling bond on Ge, backed by three Ge, 2.3 Å into the Ge from interface 1, Ge(001) under GeO₂ (at H98)", "HSE06": -0.24, "HISS": -0.14, "TASK": -0.53, "r²SCAN": -0.43}, {"member": "a dangling bond on Ge, backed by two O and one Ge, 1.2 Å into the amorphous GeO₂ from interface 1, Ge(001) under GeO₂ (at H100)", "note": "In HSE06 these two charges are never the lowest together.", "HSE06": 0.62, "HISS": 0.75, "TASK": 0.18, "r²SCAN": 0.31}], "agreement": {"margin": 0.05, "HISS against HSE06": {"on_each_member's_sign": {"agree": 3, "disagree": 0}, "on_each_pair's_order": {"agree": 3, "disagree": 0}, "mean_difference": 0.1, "mean_absolute_difference_as_percent_of_the_mean_size": 24.4, "mean_absolute_difference_in_changes_between_members_as_percent_of_their_mean_size": 6.1}, "TASK against HSE06": {"on_each_member's_sign": {"agree": 3, "disagree": 0}, "on_each_pair's_order": {"agree": 3, "disagree": 0}, "mean_difference": -0.343, "mean_absolute_difference_as_percent_of_the_mean_size": 83.7, "mean_absolute_difference_in_changes_between_members_as_percent_of_their_mean_size": 15.2}, "r²SCAN against HSE06": {"on_each_member's_sign": {"agree": 3, "disagree": 0}, "on_each_pair's_order": {"agree": 3, "disagree": 0}, "mean_difference": -0.22, "mean_absolute_difference_as_percent_of_the_mean_size": 53.7, "mean_absolute_difference_in_changes_between_members_as_percent_of_their_mean_size": 15.2}}}, {"quantity": "the level 0/−1, in eV over the valence edge of Ge", "methods_and_checks": ["Plane-wave PAW DFT, with waves that fade out about a cutoff of 510 eV and end at 561, the one k-point (¼, ¼, ¼) and 0.01 eV of Gaussian smearing. The meta-GGA r²SCAN and the screened hybrid HSE06 each relaxed all the atoms, at a fixed lattice. Each cell is a periodic stack of 200 to 350 atoms or so, and a charge's images are corrected for in a model of layered dielectrics. Each charge has the lowest form that a search found near that site with the charge kept at the defect. Where a level lies outside the stack's gap, one of its charges is only metastable, and may lie several eV over a form that gives its carrier to the bands. A layer's band edges are calculated apart, in the same functional on a k-mesh, and lined up by the potential at its inner atoms. They are the bulk material's, and lack a thin layer's confinement, though a monolayer's are those of the lone sheet. A crystal's have r²SCAN's shift from spin–orbit coupling, which nothing else has, and a glass's lie in the tails of its bands. Against 10 measured levels of dangling bonds at Si and SiC under SiO₂, HSE06 was 0.58 eV off on average (28% of the gap). That failed our check, as it did no better between like cases than predicting no change. On Si its +1/0 levels were on average 0.31 eV too low (28%), and its 0/−1 levels 0.13 eV too high (12%). On SiC those of a C adatom over a second-layer C, which may not be the measured centre, were 2.01 eV too high (62%). Against 46 measured levels of main-group defects in bulk crystals, placed in the middle of such stacks' channels, HSE06 gave a value for 43, and was 0.13 eV off on average (7% of the gap). That missed our marks, but beat predicting no change between like cases. Against 24 measured levels of transition metals placed likewise, HSE06 was 0.18 eV off on average (13% of the gap). That passed our check. Against 9 measured levels in insulators, which are less surely assigned, HSE06 gave a value for 7, and was 0.54 eV off on average (8% of the insulator's calculated gap), mostly too low. That missed our marks, but beat predicting no change between like cases. Against 36 measured valence offsets at insulators, HSE06 was 0.73 eV off on average (36% of their size), mostly too low. That missed our marks, but beat predicting no change between like cases. HSE06's isotropic hyperfine couplings were a median of 22% from 9 measured ones. That missed our marks, but beat predicting no change between like cases."], "members": [{"member": "a dangling bond on Ge, backed by three Ge, 0.0 Å into the Ge from interface 2, Ge(001) under GeO₂ (at H103)", "HSE06": 0.02, "HISS": 0.26, "TASK": -0.11, "r²SCAN": -0.16}, {"member": "a dangling bond on Ge, backed by three Ge, 2.3 Å into the Ge from interface 1, Ge(001) under GeO₂ (at H98)", "HSE06": -0.02, "HISS": 0.26, "TASK": -0.16, "r²SCAN": -0.21}, {"member": "a dangling bond on Ge, backed by two O and one Ge, 1.2 Å into the amorphous GeO₂ from interface 1, Ge(001) under GeO₂ (at H100)", "note": "In HSE06 these two charges are never the lowest together.", "HSE06": 0.38, "HISS": 0.66, "TASK": 0.26, "r²SCAN": 0.14}, {"member": "a dangling bond on O, backed by one Ge, 4.3 Å into the amorphous GeO₂ from interface 2, Ge(001) under GeO₂ (at H105)", "HSE06": -1.03, "HISS": -0.76, "TASK": -1.29}], "agreement": {"margin": 0.05, "HISS against HSE06": {"on_each_member's_sign": {"agree": 2, "disagree": 0, "too_close_to_tell": 2}, "on_each_pair's_order": {"agree": 5, "disagree": 0, "too_close_to_tell": 1}, "mean_difference": 0.268, "mean_absolute_difference_as_percent_of_the_mean_size": 73.8, "mean_absolute_difference_in_changes_between_members_as_percent_of_their_mean_size": 3.0}, "TASK against HSE06": {"on_each_member's_sign": {"agree": 2, "disagree": 0, "too_close_to_tell": 2}, "on_each_pair's_order": {"agree": 5, "disagree": 0, "too_close_to_tell": 1}, "mean_difference": -0.163, "mean_absolute_difference_as_percent_of_the_mean_size": 44.8, "mean_absolute_difference_in_changes_between_members_as_percent_of_their_mean_size": 10.1}, "r²SCAN against HSE06": {"on_each_member's_sign": {"agree": 1, "disagree": 0, "too_close_to_tell": 2}, "on_each_pair's_order": {"agree": 2, "disagree": 0, "too_close_to_tell": 1}, "mean_difference": -0.203, "mean_absolute_difference_as_percent_of_the_mean_size": 145.2, "mean_absolute_difference_in_changes_between_members_as_percent_of_their_mean_size": 15.0}}}, {"quantity": "the formation energy of charge +1, in eV, from the site with its H, with atoms exchanged with their elements and the Fermi level at the valence edge of Ge", "methods_and_checks": ["Plane-wave PAW DFT, with waves that fade out about a cutoff of 510 eV and end at 561, the one k-point (¼, ¼, ¼) and 0.01 eV of Gaussian smearing. The meta-GGA r²SCAN and the screened hybrid HSE06 each relaxed all the atoms, at a fixed lattice. Each cell is a periodic stack of 200 to 350 atoms or so, and a charge's images are corrected for in a model of layered dielectrics. Each charge has the lowest form that a search found near that site with the charge kept at the defect. Where a level lies outside the stack's gap, one of its charges is only metastable, and may lie several eV over a form that gives its carrier to the bands. A layer's band edges are calculated apart, in the same functional on a k-mesh, and lined up by the potential at its inner atoms. They are the bulk material's, and lack a thin layer's confinement, though a monolayer's are those of the lone sheet. A crystal's have r²SCAN's shift from spin–orbit coupling, which nothing else has, and a glass's lie in the tails of its bands. Against 10 measured levels of dangling bonds at Si and SiC under SiO₂, HSE06 was 0.58 eV off on average (28% of the gap). That failed our check, as it did no better between like cases than predicting no change. On Si its +1/0 levels were on average 0.31 eV too low (28%), and its 0/−1 levels 0.13 eV too high (12%). On SiC those of a C adatom over a second-layer C, which may not be the measured centre, were 2.01 eV too high (62%). Against 46 measured levels of main-group defects in bulk crystals, placed in the middle of such stacks' channels, HSE06 gave a value for 43, and was 0.13 eV off on average (7% of the gap). That missed our marks, but beat predicting no change between like cases. Against 24 measured levels of transition metals placed likewise, HSE06 was 0.18 eV off on average (13% of the gap). That passed our check. Against 9 measured levels in insulators, which are less surely assigned, HSE06 gave a value for 7, and was 0.54 eV off on average (8% of the insulator's calculated gap), mostly too low. That missed our marks, but beat predicting no change between like cases. Against 36 measured valence offsets at insulators, HSE06 was 0.73 eV off on average (36% of their size), mostly too low. That missed our marks, but beat predicting no change between like cases. HSE06's isotropic hyperfine couplings were a median of 22% from 9 measured ones. That missed our marks, but beat predicting no change between like cases."], "members": [{"member": "a dangling bond on Ge, backed by three Ge, 0.0 Å into the Ge from interface 2, Ge(001) under GeO₂ (at H103)", "HSE06": 1.12, "HISS": 1.2, "r²SCAN": 1.22}, {"member": "a dangling bond on Ge, backed by three Ge, 2.3 Å into the Ge from interface 1, Ge(001) under GeO₂ (at H98)", "HSE06": 1.1, "HISS": 1.1, "r²SCAN": 1.24}, {"member": "a dangling bond on Ge, backed by two O and one Ge, 1.2 Å into the amorphous GeO₂ from interface 1, Ge(001) under GeO₂ (at H100)", "HSE06": 0.35, "HISS": 0.35, "r²SCAN": 0.59}], "agreement": {"margin": 0.05, "all methods": {"on_each_member's_sign": {"agree": 3, "disagree": 0}, "on_each_pair's_order": {"agree": 2, "disagree": 0, "too_close_to_tell": 1}}, "HISS against HSE06": {"on_each_member's_sign": {"agree": 3, "disagree": 0}, "on_each_pair's_order": {"agree": 2, "disagree": 0, "too_close_to_tell": 1}, "mean_difference": 0.0267, "mean_absolute_difference_as_percent_of_the_mean_size": 3.1, "mean_absolute_difference_in_changes_between_members_as_percent_of_their_mean_size": 10.4}, "r²SCAN against HSE06": {"on_each_member's_sign": {"agree": 3, "disagree": 0}, "on_each_pair's_order": {"agree": 2, "disagree": 0, "too_close_to_tell": 1}, "mean_difference": 0.16, "mean_absolute_difference_as_percent_of_the_mean_size": 18.7, "mean_absolute_difference_in_changes_between_members_as_percent_of_their_mean_size": 18.2}}}, {"quantity": "the formation energy of charge 0, in eV, from the site with its H, with atoms exchanged with their elements", "methods_and_checks": ["Plane-wave PAW DFT, with waves that fade out about a cutoff of 510 eV and end at 561, the one k-point (¼, ¼, ¼) and 0.01 eV of Gaussian smearing. The meta-GGA r²SCAN and the screened hybrid HSE06 each relaxed all the atoms, at a fixed lattice. Each cell is a periodic stack of 200 to 350 atoms or so, and a charge's images are corrected for in a model of layered dielectrics. Each charge has the lowest form that a search found near that site with the charge kept at the defect. Where a level lies outside the stack's gap, one of its charges is only metastable, and may lie several eV over a form that gives its carrier to the bands. A layer's band edges are calculated apart, in the same functional on a k-mesh, and lined up by the potential at its inner atoms. They are the bulk material's, and lack a thin layer's confinement, though a monolayer's are those of the lone sheet. A crystal's have r²SCAN's shift from spin–orbit coupling, which nothing else has, and a glass's lie in the tails of its bands. Against 10 measured levels of dangling bonds at Si and SiC under SiO₂, HSE06 was 0.58 eV off on average (28% of the gap). That failed our check, as it did no better between like cases than predicting no change. On Si its +1/0 levels were on average 0.31 eV too low (28%), and its 0/−1 levels 0.13 eV too high (12%). On SiC those of a C adatom over a second-layer C, which may not be the measured centre, were 2.01 eV too high (62%). Against 46 measured levels of main-group defects in bulk crystals, placed in the middle of such stacks' channels, HSE06 gave a value for 43, and was 0.13 eV off on average (7% of the gap). That missed our marks, but beat predicting no change between like cases. Against 24 measured levels of transition metals placed likewise, HSE06 was 0.18 eV off on average (13% of the gap). That passed our check. Against 9 measured levels in insulators, which are less surely assigned, HSE06 gave a value for 7, and was 0.54 eV off on average (8% of the insulator's calculated gap), mostly too low. That missed our marks, but beat predicting no change between like cases. Against 36 measured valence offsets at insulators, HSE06 was 0.73 eV off on average (36% of their size), mostly too low. That missed our marks, but beat predicting no change between like cases. HSE06's isotropic hyperfine couplings were a median of 22% from 9 measured ones. That missed our marks, but beat predicting no change between like cases."], "members": [{"member": "a dangling bond on Ge, backed by three Ge, 0.0 Å into the Ge from interface 2, Ge(001) under GeO₂ (at H103)", "HSE06": 0.75, "HISS": 0.9, "r²SCAN": 0.69}, {"member": "a dangling bond on Ge, backed by three Ge, 2.3 Å into the Ge from interface 1, Ge(001) under GeO₂ (at H98)", "HSE06": 0.86, "HISS": 0.95, "r²SCAN": 0.81}, {"member": "a dangling bond on Ge, backed by two O and one Ge, 1.2 Å into the amorphous GeO₂ from interface 1, Ge(001) under GeO₂ (at H100)", "HSE06": 0.96, "HISS": 1.1, "r²SCAN": 0.9}, {"member": "a dangling bond on O, backed by one Ge, 4.3 Å into the amorphous GeO₂ from interface 2, Ge(001) under GeO₂ (at H105)", "HSE06": 3.09, "HISS": 3.23}], "agreement": {"margin": 0.05, "all methods": {"on_each_member's_sign": {"agree": 4, "disagree": 0}, "on_each_pair's_order": {"agree": 5, "disagree": 0, "too_close_to_tell": 1}}, "HISS against HSE06": {"on_each_member's_sign": {"agree": 4, "disagree": 0}, "on_each_pair's_order": {"agree": 5, "disagree": 0, "too_close_to_tell": 1}, "mean_difference": 0.13, "mean_absolute_difference_as_percent_of_the_mean_size": 9.2, "mean_absolute_difference_in_changes_between_members_as_percent_of_their_mean_size": 2.5}, "r²SCAN against HSE06": {"on_each_member's_sign": {"agree": 3, "disagree": 0}, "on_each_pair's_order": {"agree": 3, "disagree": 0}, "mean_difference": -0.0567, "mean_absolute_difference_as_percent_of_the_mean_size": 6.6, "mean_absolute_difference_in_changes_between_members_as_percent_of_their_mean_size": 4.8}}}, {"quantity": "the formation energy of charge −1, in eV, from the site with its H, with atoms exchanged with their elements and the Fermi level at the valence edge of Ge", "methods_and_checks": ["Plane-wave PAW DFT, with waves that fade out about a cutoff of 510 eV and end at 561, the one k-point (¼, ¼, ¼) and 0.01 eV of Gaussian smearing. The meta-GGA r²SCAN and the screened hybrid HSE06 each relaxed all the atoms, at a fixed lattice. Each cell is a periodic stack of 200 to 350 atoms or so, and a charge's images are corrected for in a model of layered dielectrics. Each charge has the lowest form that a search found near that site with the charge kept at the defect. Where a level lies outside the stack's gap, one of its charges is only metastable, and may lie several eV over a form that gives its carrier to the bands. A layer's band edges are calculated apart, in the same functional on a k-mesh, and lined up by the potential at its inner atoms. They are the bulk material's, and lack a thin layer's confinement, though a monolayer's are those of the lone sheet. A crystal's have r²SCAN's shift from spin–orbit coupling, which nothing else has, and a glass's lie in the tails of its bands. Against 10 measured levels of dangling bonds at Si and SiC under SiO₂, HSE06 was 0.58 eV off on average (28% of the gap). That failed our check, as it did no better between like cases than predicting no change. On Si its +1/0 levels were on average 0.31 eV too low (28%), and its 0/−1 levels 0.13 eV too high (12%). On SiC those of a C adatom over a second-layer C, which may not be the measured centre, were 2.01 eV too high (62%). Against 46 measured levels of main-group defects in bulk crystals, placed in the middle of such stacks' channels, HSE06 gave a value for 43, and was 0.13 eV off on average (7% of the gap). That missed our marks, but beat predicting no change between like cases. Against 24 measured levels of transition metals placed likewise, HSE06 was 0.18 eV off on average (13% of the gap). That passed our check. Against 9 measured levels in insulators, which are less surely assigned, HSE06 gave a value for 7, and was 0.54 eV off on average (8% of the insulator's calculated gap), mostly too low. That missed our marks, but beat predicting no change between like cases. Against 36 measured valence offsets at insulators, HSE06 was 0.73 eV off on average (36% of their size), mostly too low. That missed our marks, but beat predicting no change between like cases. HSE06's isotropic hyperfine couplings were a median of 22% from 9 measured ones. That missed our marks, but beat predicting no change between like cases."], "members": [{"member": "a dangling bond on Ge, backed by three Ge, 0.0 Å into the Ge from interface 2, Ge(001) under GeO₂ (at H103)", "HSE06": 0.77, "HISS": 1.16, "r²SCAN": 0.53}, {"member": "a dangling bond on Ge, backed by three Ge, 2.3 Å into the Ge from interface 1, Ge(001) under GeO₂ (at H98)", "HSE06": 0.84, "HISS": 1.22, "r²SCAN": 0.61}, {"member": "a dangling bond on Ge, backed by two O and one Ge, 1.2 Å into the amorphous GeO₂ from interface 1, Ge(001) under GeO₂ (at H100)", "HSE06": 1.34, "HISS": 1.76, "r²SCAN": 1.04}, {"member": "a dangling bond on O, backed by one Ge, 4.3 Å into the amorphous GeO₂ from interface 2, Ge(001) under GeO₂ (at H105)", "HSE06": 2.07, "HISS": 2.47, "r²SCAN": 1.68}], "agreement": {"margin": 0.05, "all methods": {"on_each_member's_sign": {"agree": 4, "disagree": 0}, "on_each_pair's_order": {"agree": 6, "disagree": 0}}, "HISS against HSE06": {"on_each_member's_sign": {"agree": 4, "disagree": 0}, "on_each_pair's_order": {"agree": 6, "disagree": 0}, "mean_difference": 0.398, "mean_absolute_difference_as_percent_of_the_mean_size": 31.7, "mean_absolute_difference_in_changes_between_members_as_percent_of_their_mean_size": 3.0}, "r²SCAN against HSE06": {"on_each_member's_sign": {"agree": 4, "disagree": 0}, "on_each_pair's_order": {"agree": 6, "disagree": 0}, "mean_difference": -0.29, "mean_absolute_difference_as_percent_of_the_mean_size": 23.1, "mean_absolute_difference_in_changes_between_members_as_percent_of_their_mean_size": 12.3}}}]}